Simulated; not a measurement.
{"formula": "Zr3Ta3N", "space_group": "Fd-3m", "property": "surface energy and work function", "of": {"face": "(1 0 0)", "terminations": ["4 Zr, with Zr at 0.83 Å beneath it as cut", "Zr, with 2 Ta at 0.22 Å beneath it as cut"]}, "method": {"name": "r²SCAN on a slab", "program": "dft", "known_error": "In our r²SCAN tests, work functions were 0.2 eV too low on average and up to 0.7 (37 faces of 16 crystals), and five elements' mean surface energies within 21% of measurement; compounds' are untested."}, "notes": ["The surface stress is rough: in our test on one face of a metal, it went from 0.8 to 1.9 N/m with the mesh and the thickness.", "The cut breaks 25.1 Zr–Ta (2.99 to 3.29 Å), 15.1 Zr–Zr (3.29 to 3.37 Å), 10.0 Ta–Ta (2.73 to 2.97 Å) and 5.0 Zr–N (2.35 Å) bonds per nm², for the two new faces together.", "The slab's two sides differ, so its energy and stress are their means, and any pair of numbers is in the order of the terminations.", "The slab is bare and stoichiometric. A learned potential (PET-OMat) chose its cut and starting positions, from which r²SCAN relaxed it, with its middle held. A reconstruction may have been missed, and no other thickness was tried.", "The values leave out spin–orbit coupling."], "structure": {"origin_choice": 2, "cell": {"a": 12.623}, "sites": [["Zr", "48f", 0.4407, 0.125, 0.125], ["Ta", "16c", 0, 0, 0], ["Ta", "32e", 0.2081, 0.2081, 0.2081], ["N", "16d", 0.5, 0.5, 0.5]], "relaxed_in": "r²SCAN", "starting_structure": "a calculated one from the Alexandria database", "slab": {"atoms": 56, "thickness_A": 12.6, "surface_cell": {"a": 8.93, "b": 8.93, "gamma": 90.0}}}, "values": {"mean_surface_energy_J_per_m2": 2.37, "work_function_eV": [3.55, 3.84], "mean_tensile_surface_stress_averaged_over_directions_N_per_m": 0.9, "outer_atoms_move_out_from_slab_middle_A": [{"Zr": -0.27}, {"Zr": -0.64}]}, "ground_state": {"method": "r²SCAN", "program": "dft", "energy_above_hull_meV_per_atom": 85, "magnetic_order": "none"}, "notes_on_the_results": {"notes": ["Another cut of this face gives 2.11 J/m²."]}, "run_times": {"this_property": ["The learned potential PET-OMat, first guess at the structure, which DFT may not use (28 atoms): 8 s on 4 vCPUs (Intel Xeon).", "The learned potential PET-OMat, screening and relaxations of candidate slabs, 3 runs (at most 112 atoms): from 78 s (1 face) to 4.1 min (7 faces) on 16 vCPUs (Intel Xeon), summing to 7.0 min.", "r²SCAN relaxation in a fixed cell, 5 runs (cell with vacuum): from 45 s (56 atoms, 25 k-points, 5 steps) to 5.1 min (84 atoms, 15 k-points, 6 steps) on 16 vCPUs, summing to 11 min.", "r²SCAN single point, 8 runs: from 1.7 min to 3.4 min (both of those: 56 atoms, 49 k-points, cell with vacuum) on 16 vCPUs, summing to 20 min.", "Together these used 10 vCPU-hours.", "These runs were for 5 cuts of its faces together."]}}